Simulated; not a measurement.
{"material": "amorphous SiO₂/largely crystalline HfO₂ with an oxide layer of 50% Gd and 50% P", "family": "dipole layers between amorphous silica and largely crystalline hafnia", "design": {"dopant": "P", "codopant": "Gd", "share": 50}, "added_cations_1e14_per_cm2": {"Gd": 3.63, "P": 3.63}, "method": "Learned potentials made this structure. NEP89 quenched the two films, and PET-MAD relaxed them, and then, with every mass set to 25 u, melted the middle of the stack at 5000 K, held it at 3200 K for 4.5 ps, cooled it to 1400 K in 9 ps and then to 100 K, and relaxed it. r²SCAN in VASP at 420 eV (PAW, Γ point, dipole correction) then relaxed it for up to 12 steps, towards 0.12 eV/Å. Atoms tagged 0 stayed where the potentials put them, and those tagged 2 moved as one body. A threshold shift is the vacuum step of a blank, which is the same stack with a layer of HfO₂, less this stack's. The learned potential is poor for open 4f shells, so it melted Y in place of Gd, and only the DFT relaxation tells the two apart. There Gd is trivalent, with its 4f electrons held in the core, so their levels are left out of the gap. In trials with P alone, no chain of bonds joined the silica to the hafnia in 3 of 16 cells. The shift of such a cell is that of two separate faces with the oxide between them, and not of a bonded gate stack. Our DFT code has no PAW file of Eu, Gd or Yb with 4f in the core, so VASP calculated these cells. The undoped ones are our DFT code's.", "check_against_measurements": "This method missed its check: for six elements, differences between mean shifts were 0.32 V off, where 0.25 was allowed and predicting no change gives 0.44. That supports a large change's direction, and not its size. The other quantities are unchecked. Measured with Gd alone, in other stacks: about −0.35 V from a cap of unknown dose, though +0.11 V without the gate's silicon overlayer (Caraveo-Frescas et al., Applied Physics Letters, 2012). No measured shift was compared for P.", "limits": "There is no silicon channel, gate metal or fixed charge, and the layer was put at the interface by hand. The potentials have no explicit long-range electrostatics. PET-MAD's energies favour large dipoles more than r²SCAN's do, so it probably exaggerates differences between layers. The slab's free faces can set its gap. The melt's height is fixed by an assumed volume for each oxide, which the added thickness mostly repeats.", "note": "This is one small glass. Its step scatters from glass to glass by 0.6 to 1.2 V, depending on the layer, so only the mean of many is a prediction. A state's shares are of its weight inside VASP's PAW spheres, and another division would give other shares.", "zero_of_the_shifts": "The blank only adds HfO₂ to HfO₂, which should shift nothing, yet its vacuum step lies 0.26 ± 0.05 V from that of the stack with no layer, for an unknown cause. So the zero of these shifts is unsure by about that much, and those from the blank were mostly more negative than the measured ones.", "threshold_shift_of_all_cells_V": {"mean": -0.364, "standard_error": 0.089, "cells": 127, "mean_from_the_stack_with_no_layer": -0.092}, "r2SCAN": {"vacuum_step_hafnia_less_silica_eV": -2.279, "slab_gap_eV": 3.478, "highest_filled_state_shares": {"O": 0.91, "Si": 0.0, "Hf": 0.01, "Gd": 0.08, "P": 0.0}, "lowest_empty_state_shares": {"O": 0.15, "Si": 0.0, "Hf": 0.85, "Gd": 0.0, "P": 0.0}, "threshold_shift_V": 0.708, "largest_force_left_eV_per_angstrom": 0.142, "dopants": {"Gd": {"effective_coordination_number": 5.41, "oxygen_bond_angstrom": 2.301, "share_of_its_oxygens_on_Si": 0.12, "share_of_its_oxygens_on_Hf": 0.47}, "P": {"effective_coordination_number": 3.92, "oxygen_bond_angstrom": 1.536, "share_of_its_oxygens_on_Si": 0.0, "share_of_its_oxygens_on_Hf": 0.53}}, "Si_O_Si_bridges": 47, "oxygens_on_one_Si": 2, "O_O_bonds": 0}, "structure_from_the_learned_potentials": {"cell_angstrom": [10.5, 10.5, 30.0], "elements": "O Si Si O O Si Si O O Si O O O O O O Si Si O O O O O Si O O O O O Si O O Si Si Si O O O O O Si O Si O O Si O Si O O O O O O Si Si Si O Si O Si O O O O O Si Si Si O O O O O O O Hf O O Hf Hf O Hf O Hf O O Hf O O O Hf O O Hf O Hf O O Hf O O O O Hf O O O Hf Hf O O O Hf O Hf O Hf O O O Hf O Hf O Hf O O O Hf O O Hf O O Hf O Hf O O O Hf O O O Gd O Gd O O P O O O O O Gd O P O Gd O O O O P P O", "tags": "011101101001001000001100111100000101100011010011010001100011010011011000122121121211212112122221111211222212211222212111211221121211122122112122111111111111111111111111", "positions_angstrom": [[3.617, 1.126, 7.403], [0.154, 1.09, 11.707], [7.838, 0.765, 11.904], [7.929, 0.768, 10.258], [2.63, 7.328, 5.576], [7.008, 5.508, 11.639], [2.949, 1.518, 11.463], [6.095, 4.151, 5.813], [7.878, 6.309, 12.794], [1.507, 3.139, 6.199], [9.418, 0.23, 6.03], [2.125, 8.434, 10.028], [2.141, 4.634, 5.96], [0.182, 6.115, 6.022], [5.999, 2.863, 10.179], [10.441, 2.784, 5.866], [6.279, 2.517, 6.003], [1.749, 6.162, 6.352], [7.219, 9.412, 6.881], [8.988, 1.961, 7.953], [3.191, 10.445, 11.743], [9.243, 1.502, 12.374], [2.459, 2.173, 5.302], [8.832, 9.543, 6.982], [6.165, 4.304, 12.324], [4.476, 8.373, 11.126], [8.606, 7.683, 10.775], [2.17, 8.169, 12.6], [9.32, 8.074, 6.586], [2.61, 7.685, 8.672], [4.846, 8.746, 6.343], [6.202, 2.205, 7.602], [6.778, 5.261, 6.803], [9.206, 7.126, 12.23], [9.443, 6.507, 6.958], [10.475, 1.225, 10.087], [6.595, 1.709, 12.39], [1.699, 2.822, 7.794], [9.465, 6.393, 8.589], [7.808, 2.2, 5.551], [0.842, 8.951, 13.214], [5.923, 6.365, 10.801], [3.26, 8.761, 6.119], [10.237, 6.093, 11.377], [5.09, 1.649, 5.287], [9.194, 1.832, 6.328], [2.865, 1.646, 9.873], [2.961, 8.874, 11.368], [9.324, 9.931, 8.481], [8.08, 5.059, 10.482], [3.969, 6.852, 8.985], [2.619, 8.9, 7.597], [6.53, 4.688, 8.303], [0.434, 10.044, 12.088], [5.688, 2.863, 11.76], [3.077, 2.262, 8.43], [6.088, 8.315, 7.249], [6.265, 6.781, 6.759], [9.157, 6.244, 10.131], [1.509, 1.917, 12.125], [3.602, 1.123, 5.772], [4.122, 2.476, 12.059], [8.343, 5.433, 6.459], [1.749, 6.509, 7.96], [7.519, 9.91, 12.674], [10.046, 7.958, 13.294], [5.746, 3.326, 8.68], [9.158, 0.883, 9.195], [5.144, 7.467, 9.961], [5.972, 8.356, 8.882], [3.092, 10.142, 5.269], [4.138, 3.494, 8.53], [6.811, 4.242, 19.239], [0.247, 7.911, 22.707], [0.296, 9.662, 24.662], [9.36, 2.306, 17.272], [1.662, 9.66, 23.187], [1.54, 9.585, 21.053], [5.394, 3.939, 15.662], [6.911, 2.653, 23.206], [0.163, 8.008, 20.604], [5.5, 0.908, 22.717], [8.066, 2.693, 18.772], [6.515, 2.521, 17.388], [9.502, 4.404, 24.298], [1.956, 0.856, 19.216], [8.355, 9.658, 24.727], [0.199, 4.332, 20.432], [1.27, 4.716, 18.749], [8.022, 4.403, 22.919], [6.334, 6.171, 20.883], [6.911, 6.154, 23.205], [3.098, 9.658, 24.722], [8.356, 6.158, 24.727], [1.662, 2.659, 23.185], [6.754, 9.576, 21.108], [5.284, 8.045, 20.591], [4.515, 2.371, 19.991], [9.62, 2.464, 20.1], [6.914, 9.655, 23.201], [0.939, 6.137, 21.057], [3.45, 7.524, 20.28], [5.541, 2.654, 24.678], [5.495, 4.403, 22.719], [1.661, 6.16, 23.187], [2.777, 7.911, 22.903], [8.834, 7.492, 19.933], [8.025, 7.905, 22.914], [9.501, 7.906, 24.297], [5.386, 4.186, 20.637], [3.743, 7.865, 17.848], [5.496, 7.899, 22.719], [8.355, 2.653, 24.731], [9.503, 0.907, 24.296], [5.542, 6.152, 24.678], [2.707, 9.367, 18.984], [0.245, 4.409, 22.706], [5.722, 0.92, 20.586], [7.282, 0.824, 19.224], [8.829, 9.229, 17.494], [0.298, 2.66, 24.663], [2.813, 6.295, 18.704], [6.77, 2.622, 21.164], [4.244, 4.408, 24.3], [5.54, 9.656, 24.668], [0.018, 5.821, 17.213], [1.203, 7.819, 18.934], [2.779, 0.908, 22.901], [9.678, 9.948, 20.254], [4.244, 7.907, 24.3], [4.47, 9.935, 19.93], [9.238, 4.917, 18.971], [0.536, 0.967, 20.553], [2.775, 4.412, 22.903], [0.297, 6.158, 24.664], [8.01, 9.383, 19.327], [0.25, 0.913, 22.705], [4.245, 0.906, 24.298], [3.704, 4.855, 19.914], [1.489, 2.817, 21.009], [8.028, 0.906, 22.911], [7.449, 6.142, 18.919], [3.098, 2.659, 24.714], [3.098, 6.161, 24.719], [1.405, 2.449, 17.05], [3.021, 8.08, 15.768], [6.15, 5.778, 17.278], [6.291, 9.954, 14.462], [8.509, 6.744, 17.251], [0.183, 1.813, 15.1], [8.795, 8.091, 16.434], [10.348, 4.205, 16.081], [2.374, 9.864, 17.093], [4.49, 6.287, 15.438], [6.497, 8.012, 18.962], [6.033, 1.543, 15.155], [2.893, 2.951, 18.618], [4.112, 2.034, 16.73], [5.526, 2.441, 16.25], [3.858, 4.813, 17.418], [2.356, 0.752, 15.553], [1.814, 6.373, 16.809], [10.187, 7.636, 15.994], [1.348, 9.517, 14.607], [7.728, 8.459, 15.434], [0.051, 2.666, 16.33], [4.972, 5.29, 16.453], [4.221, 9.718, 14.899]]}, "structure_after_r2SCAN": {"cell_angstrom": [10.5, 10.5, 30.0], "elements": "O Si Si O O Si Si O O Si O O O O O O Si Si O O O O O Si O O O O O Si O O Si Si Si O O O O O Si O Si O O Si O Si O O O O O O Si Si Si O Si O Si O O O O O Si Si Si O O O O O O O Hf O O Hf Hf O Hf O Hf O O Hf O O O Hf O O Hf O Hf O O Hf O O O O Hf O O O Hf Hf O O O Hf O Hf O Hf O O O Hf O Hf O Hf O O O Hf O O Hf O O Hf O Hf O O O Hf O O O Gd O Gd O O P O O O O O Gd O P O Gd O O O O P P O", "tags": "011101101001001000001100111100000101100011010011010001100011010011011000122121121211212112122221111211222212211222212111211221121211122122112122111111111111111111111111", "positions_angstrom": [[3.617, 1.126, 7.403], [0.144, 1.09, 11.716], [7.832, 0.764, 11.895], [7.924, 0.78, 10.254], [2.63, 7.328, 5.576], [7.004, 5.497, 11.644], [2.943, 1.526, 11.467], [6.095, 4.151, 5.813], [7.883, 6.292, 12.801], [1.507, 3.139, 6.199], [9.418, 0.23, 6.03], [2.125, 8.431, 10.034], [2.141, 4.634, 5.96], [0.182, 6.115, 6.022], [5.993, 2.867, 10.184], [10.441, 2.784, 5.866], [6.279, 2.517, 6.003], [1.749, 6.162, 6.352], [7.219, 9.412, 6.881], [8.988, 1.961, 7.953], [3.186, 10.448, 11.734], [9.231, 1.506, 12.375], [2.459, 2.173, 5.302], [8.832, 9.543, 6.982], [6.163, 4.294, 12.336], [4.473, 8.36, 11.132], [8.62, 7.676, 10.784], [2.174, 8.181, 12.612], [9.32, 8.074, 6.586], [2.61, 7.685, 8.672], [4.846, 8.746, 6.343], [6.202, 2.205, 7.602], [6.778, 5.261, 6.803], [9.212, 7.105, 12.236], [9.443, 6.507, 6.958], [10.476, 1.204, 10.096], [6.584, 1.694, 12.395], [1.699, 2.822, 7.794], [9.465, 6.393, 8.589], [7.808, 2.2, 5.551], [0.838, 8.94, 13.232], [5.923, 6.355, 10.802], [3.26, 8.761, 6.119], [10.242, 6.072, 11.377], [5.09, 1.649, 5.287], [9.194, 1.832, 6.328], [2.861, 1.666, 9.882], [2.964, 8.874, 11.369], [9.324, 9.931, 8.481], [8.077, 5.053, 10.484], [3.969, 6.852, 8.985], [2.619, 8.9, 7.597], [6.53, 4.688, 8.303], [0.425, 10.052, 12.134], [5.684, 2.856, 11.762], [3.077, 2.262, 8.43], [6.088, 8.315, 7.249], [6.265, 6.781, 6.759], [9.162, 6.233, 10.129], [1.503, 1.911, 12.138], [3.602, 1.123, 5.772], [4.12, 2.472, 12.079], [8.343, 5.433, 6.459], [1.749, 6.509, 7.96], [7.523, 9.899, 12.659], [10.052, 7.936, 13.301], [5.746, 3.326, 8.68], [9.158, 0.881, 9.194], [5.149, 7.461, 9.96], [5.972, 8.356, 8.882], [3.092, 10.142, 5.269], [4.138, 3.494, 8.53], [6.925, 4.201, 19.37], [0.191, 7.88, 22.757], [0.24, 9.631, 24.712], [9.388, 2.261, 17.333], [1.606, 9.629, 23.237], [1.506, 9.564, 21.129], [5.403, 3.946, 15.715], [6.854, 2.622, 23.256], [0.158, 7.991, 20.656], [5.443, 0.877, 22.767], [8.069, 2.62, 18.798], [6.555, 2.558, 17.417], [9.446, 4.373, 24.348], [1.931, 0.816, 19.28], [8.298, 9.627, 24.777], [0.208, 4.31, 20.47], [1.297, 4.679, 18.826], [7.966, 4.372, 22.969], [6.326, 6.144, 20.95], [6.854, 6.123, 23.255], [3.041, 9.627, 24.772], [8.3, 6.127, 24.777], [1.605, 2.628, 23.234], [6.741, 9.552, 21.165], [5.275, 8.017, 20.642], [4.557, 2.352, 20.02], [9.627, 2.454, 20.126], [6.858, 9.624, 23.251], [0.938, 6.115, 21.117], [3.452, 7.503, 20.323], [5.484, 2.623, 24.728], [5.439, 4.372, 22.769], [1.604, 6.129, 23.237], [2.72, 7.88, 22.953], [8.825, 7.49, 20.001], [7.969, 7.874, 22.964], [9.444, 7.875, 24.347], [5.419, 4.15, 20.683], [3.726, 7.843, 17.903], [5.44, 7.868, 22.769], [8.299, 2.622, 24.781], [9.446, 0.876, 24.346], [5.485, 6.121, 24.728], [2.704, 9.339, 19.017], [0.189, 4.378, 22.756], [5.709, 0.883, 20.634], [7.265, 0.788, 19.268], [8.798, 9.176, 17.555], [0.242, 2.628, 24.713], [2.812, 6.265, 18.761], [6.745, 2.563, 21.245], [4.188, 4.376, 24.35], [5.484, 9.625, 24.718], [-0.002, 5.794, 17.279], [1.208, 7.811, 19.005], [2.723, 0.877, 22.951], [9.681, 9.927, 20.261], [4.188, 7.876, 24.35], [4.461, 9.9, 19.988], [9.3, 4.977, 19.025], [0.519, 0.941, 20.603], [2.719, 4.381, 22.953], [0.24, 6.127, 24.714], [8.001, 9.348, 19.381], [0.194, 0.882, 22.755], [4.189, 0.875, 24.348], [3.773, 4.845, 19.932], [1.462, 2.781, 21.085], [7.971, 0.875, 22.961], [7.471, 6.118, 18.991], [3.042, 2.628, 24.764], [3.042, 6.13, 24.769], [1.412, 2.425, 17.048], [3.001, 8.044, 15.782], [6.121, 5.703, 17.427], [6.307, 9.952, 14.471], [8.466, 6.714, 17.299], [0.145, 1.808, 15.12], [8.776, 8.049, 16.486], [10.334, 4.182, 16.157], [2.412, 9.864, 17.138], [4.556, 6.307, 15.519], [6.497, 7.978, 19.036], [6.04, 1.553, 15.201], [2.896, 2.919, 18.644], [4.16, 2.027, 16.796], [5.551, 2.455, 16.293], [3.819, 4.804, 17.428], [2.392, 0.729, 15.534], [1.788, 6.348, 16.901], [10.169, 7.593, 16.063], [1.334, 9.473, 14.648], [7.735, 8.426, 15.473], [0.048, 2.641, 16.358], [4.977, 5.281, 16.525], [4.196, 9.73, 14.894]]}, "run_times": ["melt and quench of 2 cells with the learned potential PET-MAD, 64 runs (168 atoms): 2,026 to 5,715 s each on 4 vCPUs (AMD EPYC, Intel Xeon).", "r²SCAN relaxation in VASP, 127 runs (168 atoms): 1,042 to 12,945 s each on 16 vCPUs (AMD EPYC, Intel Xeon).", "HSE06 single point in VASP, 4 runs (168 atoms): 2,112 to 3,821 s each on 16 vCPUs (AMD EPYC)."]}